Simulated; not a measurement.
{"formula": "La3AsP2", "space_group": "I4/mmm", "property": "optical response and colour of a metal", "method": {"name": "r²SCAN+rVV10", "program": "dft", "known_error": "In our tests on 21 metals, its reflectance near 633 nm missed the measured one by 4 percentage points in the median, but by 19 to 28 in copper, TiN and AuAl₂, and in an earlier test by 38 in VN."}, "notes": ["The spectrum is that of independent particles, without local fields or spin–orbit coupling. The free electrons' damping isn't calculated, but taken as 0.1 eV. The transitions between bands are smeared by 0.1 eV, and their lifetimes, which would smooth peaks and dips, are left out.", "A reflectance is a flat surface's at normal incidence, and the colour is that of its mirror reflection in daylight. They and ε are means over polarisations. The film is free-standing and has that mean ε, and the sunlight is AM1.5G. The sphere is far smaller than the wavelength, and a value for a range is a mean over photon energy. The dip is the lowest clear local minimum from 390 to 750 nm, and its place is only rough.", "r²SCAN+rVV10 misplaces the f levels of La, so the transitions from or to them are unreliable."], "caution": "Some of these results are doubtful; see the notes after them.", "values": {"unscreened_plasma_energy_of_free_electrons_eV": null, "polarisation_of_plasmon_and_onset": "none, as they are those of the mean ε", "lowest_plasmon_eV": null, "interband_onset_eV": null, "reflectance_percent": {"450 nm": 31, "550 nm": 31, "633 nm": 34, "650 nm": 34}, "permittivity_at_633_nm": {"ε1": 8.2, "ε2": 8.3}, "dip_in_reflectance": {"wavelength_nm": 480, "reflectance_percent": 29}, "interband_ε2": {"0.5 eV": 10, "0.75 eV": 10, "1 eV": 9.2, "1.25 eV": 8.5, "1.5 eV": 8.1, "2 eV": 8.2, "3 eV": 7.6, "5 eV": 7.0}, "colour_CIELAB": {"L*": 63, "a*": 3, "b*": 1, "C*": 3}, "sunlight_absorbed_by_an_opaque_piece_percent": 66, "daylight_through_a_10_nm_film_percent": 48, "width_of_hyperbolic_range_eV": 0.0, "absorption_of_a_small_sphere_in_water_um2_per_um3": {"400 to 700 nm": 10, "700 to 1350 nm": 4.7}, "mean_interband_ε2_from_800_to_2500_nm": 9.3}, "structure": {"cell": {"a": 4.309, "c": 18.274}, "sites": [["La", "2a", 0, 0, 0], ["La", "4e", 0, 0, 0.3316], ["As", "2b", 0, 0, 0.5], ["P", "4e", 0, 0, 0.1668]], "relaxed_in": "r²SCAN+rVV10", "starting_structure": "a calculated one from the Alexandria database"}, "ground_state": {"method": "r²SCAN+rVV10", "program": "dft", "energy_above_hull_meV_per_atom": 5, "magnetic_order": "none"}, "notes_on_the_results": {"notes": ["In this method it is a semimetal, whose few free carriers depend on how the Fermi level is smeared. Their plasma energy comes out about 0.4 eV, which is too rough to count as a value, and the plasmon gets none either.", "Up to 8 eV, the mean ε₂ of the transitions between bands has local peaks of 11 at 0.6 eV, 11 at 4.3 eV and 9.7 at 6.6 eV. It is already over 1 at 0.3 eV, the lowest energy that is looked at, so no onset is given.", "The absorption of a small sphere of it in water has no strong, clear peak between 0.5 and 5 eV, but rises to 47 μm² per μm³ by 5 eV. The sphere's plasmon needs ε₁ near −3.5 and a small ε₂.", "The remaining notes are on the crystal's structure and ground state.", "The ground state's bands, in r²SCAN+rVV10, touch or overlap only slightly, and that functional can close a real gap."]}, "run_times": {"this_property": ["r²SCAN+rVV10 single point with independent-particle optics (6 atoms, 400 k-points, 200-point k-mesh for the optics, 112 bands, k·p interpolation between the k-points): 47 s on 4 vCPUs (AMD EPYC)."]}}